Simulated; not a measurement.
{"formula": "CrOCl", "space_group": "Pmmn", "property": "the band gap in LAK, TASK, mTASK or HLE17, semilocal stand-ins for a hybrid", "method": {"name": "a meta-GGA made for gaps, starting from the crystal as relaxed in r²SCAN+U+rVV10 (U = 1 eV on Cr)", "program": "VASP 6.6.1", "settings": {"functional": "LAK"}, "run_in": "LAK", "in_general": "Each meta-GGA is self-consistent on the ground state's structure and magnetic order, without spin–orbit coupling. Against measured gaps, our mean signed errors for s–p semiconductors and for insulators over 4.5 eV were: TASK +0.1 and −0.5 eV, mTASK +0.4 and +0.5, LAK −0.2 and −2.4, HLE17 −0.3 and −1.7, and r²SCAN −0.6 and −2.5. All were low for oxides with empty d shells, and TASK averaged −0.7 in oxides and fluorides. VASP gives the levels, and our own scripts find the band edges. Any check in GPAW calls Libxc through a wrapper of our own for LAK and HLE17, and makes some of its PAW files afresh."}, "values": {"band_gap_in_LAK_in_eV": 1.96, "excess_of_the_least_direct_gap_over_the_band_gap_in_LAK_in_eV": 0.18}, "structure": {"origin_choice": 2, "cell": {"a": 3.19, "b": 3.858, "c": 7.706}, "sites": [["Cr", "2a", 0.25, 0.25, 0.1091], ["O", "2b", 0.25, 0.75, 0.0538], ["Cl", "2b", 0.25, 0.75, 0.6713]], "relaxed_in": "r²SCAN+U+rVV10 (U = 1 eV on Cr)", "starting_structure": "a calculated one from the Materials Project"}, "notes_on_the_results": {"notes": ["Band gap in LAK, by VASP, on the structure and in the magnetic order that r²SCAN+U+rVV10 gave: 1.96 eV, indirect, from the zone-boundary point k = (0, 0, 0.5) to a point near k = (0.32, 0, 0.5). Both edges belong to the majority spin. The least direct gap within one spin is 2.14 eV, at the zone-boundary point k = (0, 0, 0.5). Here k is in the reciprocal axes of the conventional cell.", "Band gap in r²SCAN+U+rVV10 itself, by our DFT code in the ground state: 1.87 eV, indirect, from the zone-boundary point k = (0, 0, 0.5) to a point near k = (0.3, 0, 0.5).", "Moments within atomic spheres in LAK: Cr 2.45 μB (r²SCAN+U+rVV10 has 2.46)."]}, "run_times": {"this_calculation": ["VASP, LAK ground state and band-edge search, including its r²SCAN start (6 atoms, 100 k-points, spin-polarised): 3.5 min on 16 vCPUs (AMD EPYC)."]}}